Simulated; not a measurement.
{"formula": "Rh6Zn5Ga", "space_group": "Cmmm", "property": "Bader charges", "method": {"name": "r²SCAN, with Bader's analysis of the density", "program": "our DFT code", "known_error": "In our tests on over 100 crystals, our DFT code's and VASP's mean charges of an element differed by 0.01 e in the median, and by about 0.3 e at most, in perchlorates, where our DFT code's match a calculation with all the electrons."}, "notes": ["A Bader charge is not an oxidation state: in a salt it's usually smaller, and in an alloy it also counts how the atoms share the space.", "Our own script averages the atoms' charges, and gives any maximum of the density on a bond between two like atoms of a non-metal or metalloid to those atoms.", "Electrons between the atoms, as in an electride, count as an atom's unless the density has a maximum there."], "structure": {"cell": {"a": 4.221, "b": 12.663, "c": 5.976}, "sites": [["Rh", "4k", 0, 0, 0.2536], ["Rh", "8n", 0, 0.335, 0.2506], ["Zn", "2b", 0.5, 0, 0], ["Zn", "4i", 0, 0.1668, 0], ["Zn", "4j", 0, 0.1695, 0.5], ["Ga", "2c", 0.5, 0, 0.5]], "relaxed_in": "r²SCAN", "starting_structure": "a calculated one from the Alexandria database"}, "values": {"mean_charges_e": {"Rh": -0.5, "Zn": 0.47, "Ga": 0.64}, "mean_basin_volumes_Å3": {"Rh": 16.2, "Zn": 10.4, "Ga": 10.7}}, "ground_state": {"method": "r²SCAN", "program": "our DFT code", "energy_above_hull_meV_per_atom": 0, "magnetic_order": "none"}, "run_times": {"this_property": ["Our DFT code, r²SCAN single point with Bader charges (12 atoms, 540 k-points): 53 s on 4 vCPUs (AMD EPYC)."]}}